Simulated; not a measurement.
{"formula": "Sc2Fe12P7", "space_group": "Pm", "property": "magnetic moments under pressure", "method": {"name": "r²SCAN, from cells of slightly less and more volume with the shape and atoms relaxed, at 0 K", "program": "dft", "known_error": "In our tests of r²SCAN on three strongly magnetic metals, the net moment's fall with pressure was within 12% of the measured one in two of them, but three times too small in YFe₂, and in 29 crystals whose d ln m/d ln V was 1 or more, another meta-GGA found no magnetic order in half, and typically differed by a factor of two in the rest."}, "notes": ["The remaining notes are on the crystal's structure and ground state.", "r²SCAN puts the magnetic metals Cr, Fe and Co too low in energy beside many of their compounds, so one that has been made can seem unstable, most of all where that element is among its competing phases.", "r²SCAN can give a metal moments that are too large, or that the real one lacks, and can choose the wrong order."], "caution": "Some of these results are doubtful; see the notes after them.", "values": {"log_moment_slope_with_log_volume": null, "hydrostatic_bulk_modulus_GPa": null}, "structure": {"cell": {"a": 9.165, "b": 3.494, "c": 9.215, "beta": 119.45}, "sites": [["Sc", "1a", 0, 0, 0], ["Sc", "1b", 0.3324, 0.5, 0.6697], ["Fe", "1a", 0.0932, 0, 0.3868], ["Fe", "1a", 0.2966, 0, 0.903], ["Fe", "1a", 0.3866, 0, 0.2153], ["Fe", "1a", 0.6166, 0, 0.7106], ["Fe", "1a", 0.7787, 0, 0.1733], ["Fe", "1a", 0.8249, 0, 0.6113], ["Fe", "1b", 0.05, 0.5, 0.7672], ["Fe", "1b", 0.2297, 0.5, 0.283], ["Fe", "1b", 0.5433, 0.5, 0.1221], ["Fe", "1b", 0.5791, 0.5, 0.4715], ["Fe", "1b", 0.7107, 0.5, 0.9434], ["Fe", "1b", 0.8992, 0.5, 0.4311], ["P", "1a", 0.0911, 0, 0.634], ["P", "1a", 0.3752, 0, 0.4626], ["P", "1a", 0.544, 0, 0.922], ["P", "1a", 0.6697, 0, 0.3369], ["P", "1b", 0.2463, 0.5, 0.0343], ["P", "1b", 0.8004, 0.5, 0.7576], ["P", "1b", 0.944, 0.5, 0.1986]], "relaxed_in": "r²SCAN", "starting_structure": "a calculated one from the Alexandria database"}, "ground_state": {"method": "r²SCAN", "program": "dft", "energy_above_hull_meV_per_atom": 6, "magnetic_order": "ferrimagnetic", "kind_of_order_is_decided_in_this_method": false}, "notes_on_the_results": {"notes": ["Under pressure the cell's shape doesn't follow smoothly, so the numbers that follow may be far off, and don't count as results. With 2% less and more volume (steps of 0.02 in ln V), and the shape and atoms relaxed, in the same magnetic order, the pressure changes by +2.68 and −2.46 GPa, which is a bulk modulus of 129 GPa. Each 1% of volume changes a by 0.41%, b by 0.28% and c by 0.32%, and the angles too. The integral of the spin density's size, which is 1.34 μB per atom, changes by −5.14% when squeezed and by +4.70% when stretched, so d ln m/d ln V is 2.46. The net moment changes by −0.421 and +0.407 μB per formula unit.", "The remaining notes are on the crystal's structure and ground state.", "The crystal's relaxation began in space group P-6 with 21 atoms in the primitive cell, and didn't keep that symmetry.", "The magnetic order is undecided, since the lowest states are too close to rank with confidence.", "A non-collinear magnetic order, of which none was calculated, is likely to be lower."]}, "run_times": {"this_property": ["r²SCAN relaxation in a fixed cell, 9 runs (21 atoms, 336 k-points, spin-polarised): from 8.9 min (6 steps) to 23 min (7 steps) on 16 vCPUs (Intel Xeon), summing to 1.9 h."]}}